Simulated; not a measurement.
{"formula": "SrPt2In4", "space_group": "Pnma", "property": "electric field gradients and quadrupole couplings", "method": {"name": "r²SCAN", "program": "dft", "known_error": "These runs use's own PAW data, which differ from the ground state's."}, "notes": ["The gradients are for atoms at rest. Vzz is the tensor's principal value of largest size. A coupling is the size of eQVzz/h, for the isotope's tabulated quadrupole moment Q (Stone, IAEA, INDC(NDS)-0833, 2021). A site's number counts its element's sites in the structure's order.", "Spin–orbit coupling is left out, which can move the gradients at and beside Pt and In. In our tests it moved some heavy elements' by next to nothing, and Bi's in Bi₂Se₃ by over half."], "caution": "Some of these results are doubtful; see the notes after them.", "structure": {"cell": {"a": 18.563, "b": 4.612, "c": 7.307}, "sites": [["Sr", "4c", 0.1412, 0.25, 0.0268], ["Pt", "4c", 0.2167, 0.25, 0.535], ["Pt", "4c", 0.4618, 0.25, 0.7515], ["In", "4c", 0.0696, 0.25, 0.4895], ["In", "4c", 0.3083, 0.25, 0.2359], ["In", "4c", 0.3143, 0.25, 0.8283], ["In", "4c", 0.4657, 0.25, 0.3513]], "relaxed_in": "r²SCAN", "starting_structure": "a calculated one from the Alexandria database"}, "values": {"sites": {"Sr": {"Vzz_1e21_V_per_m2": 4.4, "asymmetry": 0.61, "isotope": "87Sr", "quadrupole_coupling_size_MHz": 32.4, "highest_NQR_line_MHz": 5.24}, "Pt1": {"Vzz_1e21_V_per_m2": -4.96, "asymmetry": 0.45, "Vzz_axis": "along b"}, "Pt2": {"Vzz_1e21_V_per_m2": 9.3, "asymmetry": 0.88, "Vzz_axis": "along c (towards a neighbouring In)"}, "In1": {"Vzz_1e21_V_per_m2": -9.35, "asymmetry": 0.75, "isotope": "115In", "quadrupole_coupling_size_MHz": 175, "highest_NQR_line_MHz": 27.7}, "In2": {"Vzz_1e21_V_per_m2": 5.87, "asymmetry": 0.47, "isotope": "115In", "quadrupole_coupling_size_MHz": 110, "highest_NQR_line_MHz": 17.9}, "In3": {"Vzz_1e21_V_per_m2": -4.34, "asymmetry": 0.22, "isotope": "115In", "quadrupole_coupling_size_MHz": 81.0, "highest_NQR_line_MHz": 13.4}, "In4": {"Vzz_1e21_V_per_m2": 10.9, "asymmetry": 0.2, "isotope": "115In", "quadrupole_coupling_size_MHz": 204, "highest_NQR_line_MHz": 33.8}}}, "ground_state": {"method": "r²SCAN", "program": "dft", "energy_above_hull_meV_per_atom": 20, "magnetic_order": "none"}, "notes_on_the_results": {"notes": ["At Pt1, a coarser mesh of k-points changes the gradient by 23%.", "By Löwdin's projections in the DFT code, Pt1's d orbitals hold 9.09 electrons, and dxy + dx²−y² − (dxz + dyz)/2 − dz² is +0.03, with z along the axis of Vzz; Pt2's d orbitals hold 9.11 electrons, and dxy + dx²−y² − (dxz + dyz)/2 − dz² is −0.04, with z along the axis of Vzz. These counts move charge from anions to cations, so they compare only between sites with like neighbours, and to about 0.03 electron. A positive imbalance makes Vzz more positive, but uneven p orbitals, which aren't counted, often outweigh it.", "The gradient at Pt1 and Pt2 is what is left of large parts that cancel.", "At Sr, In1, In2, In3 and In4, a coarser mesh of k-points may change the gradient by up to a quarter, or by 0.04 × 10²¹ V/m² where it is small.", "We haven't compared a gradient at Pt1 and Pt2 with measurement, so the known error doesn't cover it.", "Where the asymmetry is near 1, Vzz's sign and axis say little."]}, "run_times": {"this_property": ["r²SCAN single point with electric field gradients (28 atoms, 160 k-points): 2.5 min on 4 vCPUs (Intel Xeon).", "r²SCAN single point with electric field gradients on a coarser k-mesh as a check (28 atoms, 100 k-points): 3.4 min on 4 vCPUs (Intel Xeon).", "r²SCAN single point (28 atoms, 140 k-points): 78 s on 16 vCPUs (Intel Xeon).", "Together these used 44 vCPU-minutes."]}}